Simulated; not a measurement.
{"formula": "P2Te2O9", "space_group": "Cc", "property": "Seebeck coefficient against doping and temperature", "of": {"carriers": "holes"}, "method": {"name": "Boltzmann equation at a constant relaxation time, on HSE06's bands with spin–orbit coupling, as our own script fitted them to its levels and r²SCAN's", "program": "The DFT code and BoltzTraP2 26.3.1", "known_error": "In our only tests with gaps over 1 eV in r²SCAN, on three oxides and TiCoSb, whose gaps reach 2.2 eV, it fell short of all 14 measured coefficients, typically by a third. Our checks add no k-points between the lines that a note describes, so a value can occasionally be off by several times what they show, above all where many bands cross near an edge, as in a supercell."}, "notes": ["Each mass is that of one parabolic band with as many holes and the same conductivity or Seebeck coefficient.", "The values without an axis are for grains of all orientations side by side. In so low a symmetry the axes are the conductivity's principal ones, which are found anew at each doping and temperature.", "While one sign of carrier conducts, the coefficient depends on how the relaxation time changes with energy, and not on its length. The second set of values has scattering in proportion to the density of states, which in doped crystals missed measurements by more, nearly always falling short, and sometimes had the wrong sign.", "Doping only moves the Fermi level in the static crystal's bands, which is crude at 10²¹ per cm³. Phonon drag and polarons are left out, and whether the crystal can be so doped or so heated isn't calculated.", "The remaining notes are on the crystal's structure and ground state.", "The gap in r²SCAN is typically 20 to 30% too narrow, by our tests.", "With spin–orbit coupling a gap in r²SCAN is usually too narrow, so it needn't be nearer the real one than the gap without."], "caution": "Some of these results are doubtful; see the notes after them.", "values": {"net_doping_per_cm3": [1e+18, 1e+19, 1e+20, 1e+21], "seebeck_coefficient_microvolt_per_K": {"300 K": [665, 467, 276, 110], "600 K": [751, 552, 355, 162], "900 K": [788, 590, 392, 194]}, "seebeck_coefficient_with_scattering_by_density_of_states_microvolt_per_K": {"300 K": [576, 378, 185, 35], "600 K": [684, 485, 289, 108], "900 K": [745, 547, 350, 162]}, "seebeck_coefficient_by_axis_microvolt_per_K": {"best conducting": {"300 K": [639, 441, 250, 121], "600 K": [765, 567, 369, 174], "900 K": [804, 606, 408, 211]}, "second": {"300 K": [675, 478, 289, 94], "600 K": [734, 536, 339, 149], "900 K": [773, 575, 377, 180]}, "third": {"300 K": [696, 497, 300, 112], "600 K": [753, 554, 356, 160], "900 K": [782, 583, 385, 186]}}, "conductivity_over_relaxation_time_1e18_per_ohm_m_s": {"300 K": [0.0087, 0.087, 0.84, 6.4], "600 K": [0.0052, 0.052, 0.51, 4.3], "900 K": [0.0036, 0.036, 0.36, 3.2]}, "conductivity_over_relaxation_time_by_axis_1e18_per_ohm_m_s": {"best conducting": {"300 K": [0.011, 0.11, 1.0, 7.6], "600 K": [0.0058, 0.058, 0.58, 5.1], "900 K": [0.0044, 0.044, 0.43, 4.0]}, "second": {"300 K": [0.0088, 0.088, 0.87, 6.5], "600 K": [0.0055, 0.055, 0.53, 4.2], "900 K": [0.0036, 0.036, 0.35, 3.0]}, "third": {"300 K": [0.0063, 0.063, 0.63, 5.2], "600 K": [0.0042, 0.042, 0.41, 3.5], "900 K": [0.0029, 0.029, 0.28, 2.5]}}, "fermi_level_below_the_valence_band_top_eV": {"300 K": [-0.13, -0.07, -0.01, 0.07], "600 K": [-0.34, -0.22, -0.1, 0.03], "900 K": [-0.57, -0.39, -0.21, -0.02]}, "conductivity_mass_in_electron_masses": {"300 K": [3.2, 3.2, 3.4, 4.4], "600 K": [5.4, 5.5, 5.6, 6.6], "900 K": [7.8, 7.8, 7.9, 8.9]}, "seebeck_mass_in_electron_masses": {"300 K": [3.8, 3.8, 3.9, 4.0], "600 K": [3.7, 3.7, 3.7, 3.4], "900 K": [3.3, 3.3, 3.2, 3.1]}, "highest_power_factor_over_relaxation_time_1e10_W_per_m_K2_s": {"300 K": 9.2, "600 K": 12, "900 K": 12}, "doping_at_that_power_factor_per_cm3": {"300 K": 5e+20, "600 K": 7e+20, "900 K": 1e+21}, "seebeck_coefficient_at_that_power_factor_microvolt_per_K": {"300 K": 162, "600 K": 191, "900 K": 194}, "gap_of_these_bands_eV": 4.92}, "structure": {"cell": {"a": 5.373, "b": 13.675, "c": 9.606, "beta": 103.4}, "sites": [["P", "4a", 0, 0.0971, 0], ["P", "4a", 0.0588, 0.1832, 0.5913], ["Te", "4a", 0.0252, 0.4697, 0.0574], ["Te", "4a", 0.256, 0.2104, 0.2947], ["O", "4a", 0.0051, 0.2039, 0.9519], ["O", "4a", 0.0103, 0.1909, 0.4268], ["O", "4a", 0.0411, 0.2831, 0.6618], ["O", "4a", 0.0736, 0.0934, 0.1651], ["O", "4a", 0.1932, 0.0352, 0.9415], ["O", "4a", 0.2297, 0.4455, 0.4416], ["O", "4a", 0.3296, 0.1407, 0.6469], ["O", "4a", 0.3566, 0.3842, 0.1314], ["O", "4a", 0.4754, 0.1082, 0.3872]], "relaxed_in": "r²SCAN", "starting_structure": "a measured one from the Crystallography Open Database"}, "ground_state": {"method": "r²SCAN", "program": "dft", "energy_above_hull_meV_per_atom": 0, "magnetic_order": "none"}, "notes_on_the_results": {"notes": ["The bands are r²SCAN's, corrected by a fit to HSE06's own levels at 36 k-points. Near the edges the fit misses a point that is left out of it by about 2 meV, on average.", "The bands have a gap of 4.92 eV, against a gap of 4.08 eV in r²SCAN with spin–orbit coupling.", "Within 0.3 eV of their top, the valence bands have maxima at the zone-boundary point k = (0, 1, 0) (one valley), at a point near k = (0.46, 0.01, 0.1) (2 valleys, 0.05 eV lower), at a point near k = (0.44, 0, −0.27) (2 valleys, in one spin–orbit branch, 0.14 eV lower), at the zone-boundary point k = (0, 1, 0.5) (one valley, in one spin–orbit branch, 0.14 eV lower) and further off at other points. Here k is in the reciprocal axes of the conventional cell. Valleys with a barrier of under 15 meV between them count as one. Where the coupling parts the spins, a valley that is named for a point may lie beside it. Where two bands cross, the interpolation can make the crossing look like a valley.", "The sums count the calculated bands' states within 1.2 eV of the band edges, with BoltzTraP2's limit on the Fermi function's argument (fd._FD_XMAX) set to 60. For the second set, our script finds the mean squared velocity at each energy in bins of 0.005 meV, on up to eight randomly shifted k-meshes.", "BoltzTraP2 interpolated the bands from 359 k-points that symmetry leaves distinct, and misses further points near the edges by about 1 meV. The crystal's lattice planes lie up to 9.3 Å apart, so each k-point near a band edge was put on a line of 12 across the zone, at right angles to those planes. As a check, the sums were repeated with lines of half as many, and with a Fourier series that is smoother from one line to the next, each time with other random shifts. That changes the given tables of Seebeck coefficients and conductivities by 2% or less, with a coefficient's size taken as at least 86 μV/K and at most 500.", "The highest power factor is sought among the dopings of 10¹⁷ to 10²¹ per cm³ that give the coefficient the carriers' own sign, and leave the Fermi level within 0.5 eV of the gap. At 900 K it is still rising at one of those limits."]}, "run_times": {"this_property": ["r²SCAN+SOC single point with band energies, 4 runs (26 atoms, 30 k-points): from 24 s (bands at 6 k-points) to 73 s (bands at 67 k-points) on 16 vCPUs (AMD EPYC), summing to 3.0 min.", "Gaussian-process model of a hybrid's correction to the bands, 3 runs: 1 to 2 s each on 4 vCPUs (AMD EPYC), summing to 5 s.", "HSE06+SOC single point with band energies, 3 runs (26 atoms, 12 k-points, light settings): from 1.9 min (bands at 9 k-points) to 2.6 min (bands at 12 k-points) on 32 vCPUs (AMD EPYC), summing to 6.8 min.", "r²SCAN+SOC single point with band energies, 4 runs (26 atoms, 30 k-points, bands at 63 k-points): 2.5 to 7.8 min each on 16 vCPUs (Intel Xeon), summing to 21 min.", "BoltzTraP2, band interpolation and Boltzmann transport, 3 runs (26 atoms, 22 bands): from 22 s to 29 s (both of those: 359 irreducible k-points) on 4 vCPUs (AMD EPYC), summing to 76 s.", "BoltzTraP2, band interpolation and search for valleys (26 atoms, 22 bands, 113 irreducible k-points): 3 s on 4 vCPUs (AMD EPYC).", "Together these used 10 vCPU-hours."]}}